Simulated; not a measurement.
{"formula": "ZrRhZn", "space_group": "P-62m", "property": "orbital make-up of the electronic states", "method": {"name": "r²SCAN, with Löwdin's projections of the states", "program": "our DFT code", "known_error": "In our tests on 61 crystals, our DFT code and VASP agreed within 0.05 eV on a centre and 1 point on a share nine times in ten, but another choice of orbitals often changes a share by 10 to 60% of itself, and typically moves a centre by 0.1 eV, or by 0.3 for an early metal's d and 0.7 for a metal's p."}, "notes": ["Our DFT code projects the states on free atoms' orbitals, made orthogonal by Löwdin's method, and our own script averages over energy, so counts and shares are approximate.", "A shell's centre is the mean energy of the middle 80% of its filled states, over all its element's atoms, and its marks are the means around their 10% and 90% points. Its count includes its share of the bonds, so a formally empty shell has one too.", "In our tests against measurement (in arXiv:1505.05245 and arXiv:2007.11150), r²SCAN put the d states of Zn and Cd 1.6 to 3.2 eV too high.", "Energies are from the Fermi level, and states are counted down to −12 eV, or −17 for Zr 4d and Zn 3d. A shell may have gaps between its marks, so its centre is a mean and needn't be a level. Weight in a distant band can pull a mark far out, and the centre too.", "Densities of states are of both spins, and are converged to about 5%, except beside narrow peaks and in dips. Those at the Fermi level are averaged over about 0.1 eV, so beside a steep edge they take in its tail.", "The rest of the states lies in shells that aren't named, such as most elements' outer s, or in no orbital, as between the atoms. Most metals' empty p shells aren't projected on, so their neighbours' counts and shares take in part of that weight."], "caution": "The crystal's structure or ground state is in some doubt; see the notes after the results.", "structure": {"cell": {"a": 7.189, "c": 3.358}, "sites": [["Zr", "3f", 0.3961, 0, 0], ["Rh", "1a", 0, 0, 0], ["Rh", "2d", "1/3", "2/3", 0.5], ["Zn", "3g", 0.73, 0, 0.5]], "relaxed_in": "r²SCAN", "starting_structure": "a calculated one from the Alexandria database"}, "values": {"filled_shells": {"Zr 4d": {"electrons_per_atom": 3.2, "centre_eV": -2.43, "lower_mark_eV": -5.2, "upper_mark_eV": -0.3}, "Rh 4d": {"electrons_per_atom": 8.5, "centre_eV": -2.87, "lower_mark_eV": -4.4, "upper_mark_eV": -1.5}, "Zn 3d": {"electrons_per_atom": 9.9, "centre_eV": -7.28, "lower_mark_eV": -7.4, "upper_mark_eV": -7.0}}, "states_at_the_fermi_level_per_eV_per_atom": 0.68, "mean_states_per_eV_per_atom_in_ranges_from_the_fermi_level": {"−1.5 to 0 eV": 0.53, "−0.3 to 0 eV": 0.63, "0 to 0.3 eV": 0.8, "0 to 1.5 eV": 0.64}, "shares_at_the_fermi_level_percent": {"Zr 4d": 51, "Rh 4d": 20, "Zn 3d": 1, "the rest": 28}, "states_at_the_fermi_level_per_eV_per_atom_of_its_element": {"Zr 4d": 1.04, "Rh 4d": 0.42, "Zn 3d": 0.013}}, "ground_state": {"method": "r²SCAN", "program": "our DFT code", "energy_above_hull_meV_per_atom": 60, "magnetic_order": "none"}, "notes_on_the_results": {"notes": ["Within 1.5 eV of the Fermi level the density of states, per eV and atom and averaged over about 0.1 eV, is highest (0.95) at +1.40 eV. Within 1.5 eV of the Fermi level it is lowest (0.28) at −1.00 eV.", "The remaining notes are on the crystal's structure and ground state.", "The crystal lies 60 meV per atom above another structure of this formula, one from Alexandria in space group Cmcm."]}, "run_times": {"this_property": ["Our DFT code, r²SCAN single point with density of states (9 atoms, 396 k-points, 2,420-point k-mesh for the density of states): 26 s on 16 vCPUs (Intel Xeon)."]}}